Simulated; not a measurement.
{"formula": "MnIr2", "space_group": "Cm", "property": "relaxed structure and formation energy", "method": {"name": "r²SCAN", "program": "dft", "known_error": "On magnetic metals in our tests, it missed measured formation enthalpies by 0.08 eV per atom and volumes by 2% on average. Its competing phases and elements may have used one too. Put on one zero, their energies agreed within 0.13 meV per atom in nine of ten, but about one magnetic run in fifty ended in another state."}, "notes": ["A learned potential took the relaxation's first steps, and DFT finished it. No distortion of lower symmetry was looked for, except any that an order of spins or orbitals brings, so the crystal may be unstable against one.", "The values with spin–orbit coupling rest on a further run, with no atom moved and the spins started along c. All the others leave it out.", "The hull is built from a list of measured and predicted phases of these elements, in the same method. Most of those were relaxed by a learned potential and then loosely by DFT, which in a few left the potential's cell as it was.", "In our tests the cohesive energies of 22 transition metals missed by 0.4 eV per atom on average, and a compound carries its elements' errors in proportion.", "The states at the Fermi level are averaged over about 0.1 eV.", "A label such as Mn1 counts that element's sites, in the structure's order.", "The formation energy is relative to antiferromagnetic δ-Mn (lower in r²SCAN than its usual form) and fcc Ir.", "Our list of phases has no other structure of this formula, so none was compared.", "r²SCAN can give a metal moments that are too large, or that the real one lacks, and can choose the wrong order.", "r²SCAN's large moments on Mn made several metals' volumes over 5% too large in our tests."], "caution": "Some of these results are doubtful; see the notes after them.", "values": {"formation_energy_eV_per_atom": -0.279, "energy_above_hull_meV_per_atom": 46, "cohesive_energy_eV_per_atom": 6.1, "band_gap_eV": 0.0, "states_at_fermi_level_per_eV_per_atom": 0.64, "unenhanced_sommerfeld_coefficient_mJ_per_K2_per_mol_of_atoms": 1.52, "density_g_per_cm3": 17.36, "volume_Å3_per_atom": 14.01, "magnetic_order": "antiferromagnetic", "kind_of_order_is_decided_in_this_method": true, "net_moment_μB_per_formula_unit": 0.0, "formation_energy_with_spin_orbit_eV_per_atom": -0.28, "band_gap_with_spin_orbit_eV": 0.0, "states_at_fermi_level_with_spin_orbit_per_eV_per_atom": 0.67, "dimensions_of_bonding": 3, "is_polar": true, "nearest_neighbours_Å": {"Mn–Ir": 2.64, "Ir–Ir": 2.66}, "neighbours": {"Mn1": "8 Ir at 2.64 to 2.71 Å and 4 Mn (2 at 2.74 and 2 at 2.80 Å) [anticuboctahedron]", "Mn2": "8 Ir at 2.64 to 2.73 Å and 4 Mn (2 at 2.74 and 2 at 2.80 Å) [anticuboctahedron]", "Ir1": "4 Mn (1 at 2.64, 1 at 2.65 and 2 at 2.68 Å) and 8 Ir (2 at 2.71 and 6 at 2.74 Å) [anticuboctahedron]", "Ir2": "3 Mn (1 at 2.66 and 2 at 2.71 Å) and 9 Ir at 2.66 to 2.74 Å [anticuboctahedron]", "Ir3": "8 Ir at 2.66 to 2.74 Å and 4 Mn (2 at 2.69 and 2 at 2.73 Å) [anticuboctahedron]", "Ir4": "5 Mn (2 at 2.64, 2 at 2.67 and 1 at 2.68 Å) and 7 Ir (1 at 2.69, 2 at 2.73 and 4 at 2.74 Å) [anticuboctahedron]"}, "lowest_mixture_of_other_formulas": [{"formula": "MnIr", "space_group": "P4/mmm", "share_of_atoms": 0.556, "formation_energy_eV_per_atom": -0.471, "structure_is_by_analogy": true}, {"formula": "MnIr7", "space_group": "Fm-3m", "share_of_atoms": 0.444, "formation_energy_eV_per_atom": -0.144, "structure_is_from": "Alexandria"}], "energy_above_that_mixture_meV_per_atom": 46}, "structure": {"cell": {"a": 9.834, "b": 2.737, "c": 6.424, "beta": 103.56}, "sites": [["Mn", "2a", 0, 0, 0], ["Mn", "2a", 0.3246, 0, 0.6611], ["Ir", "2a", 0.0494, 0, 0.6126], ["Ir", "2a", 0.3836, 0, 0.2775], ["Ir", "2a", 0.6603, 0, 0.3284], ["Ir", "2a", 0.7216, 0, 0.9413]], "relaxed_in": "r²SCAN", "before_relaxation": {"source": "a calculated one from the Alexandria database", "space_group": "Cm", "cell": {"a": 9.897, "b": 2.735, "c": 6.375, "beta": 103.96}, "sites": [["Mn", "2a", 0, 0, 0], ["Mn", "2a", 0.3345, 0, 0.6736], ["Ir", "2a", 0.0532, 0, 0.6212], ["Ir", "2a", 0.3896, 0, 0.2807], ["Ir", "2a", 0.6672, 0, 0.3381], ["Ir", "2a", 0.7252, 0, 0.9443]]}}, "notes_on_the_results": {"notes": ["In its magnetic order, a distortion strains the crystal by up to 0.4% and shifts atoms by up to 0.03 Å, which is averaged out in the structure that is given."]}, "run_times": {"relaxation_and_ground_state": ["The learned potential PET-OMat, first guess at the structure, which DFT may not use (6 atoms): 9 s on 4 vCPUs (AMD EPYC).", "r²SCAN single point, 18 runs (spin-polarised): from 7 s (6 atoms, 120 k-points) to 3.2 min (24 atoms, 160 k-points, light settings) on 4 vCPUs, summing to 19 min.", "r²SCAN single point, 2 runs (12 atoms, 270 k-points, spin-polarised, light settings): 3 to 4 s each on one H100 GPU.", "r²SCAN single point (12 atoms, 288 k-points, spin-polarised, light settings): 18 s on 16 vCPUs (AMD EPYC).", "r²SCAN relaxation, 2 runs (spin-polarised): 52 s (6 atoms, 480 k-points, 6 steps) and 74 s (12 atoms, 240 k-points, 5 steps) on 4 vCPUs (Intel Xeon 6975P-C).", "r²SCAN relaxation, 2 runs (12 atoms, spin-polarised): 28 s (240 k-points, 6 steps) and 79 s (540 k-points, 4 steps) on 16 vCPUs.", "r²SCAN single point with band energies, 2 runs (12 atoms, 540 k-points, spin-polarised): 58 s (bands at 355 k-points) and 93 s (bands at 354 k-points) on 16 vCPUs (AMD EPYC).", "r²SCAN single point with density of states (12 atoms, 120 k-points, 960-point k-mesh for the density of states, spin-polarised): 35 s on 16 vCPUs (AMD EPYC).", "r²SCAN+SOC single point with density of states (12 atoms, 120 k-points, 960-point k-mesh for the density of states): 38 s on one H100 GPU.", "Together these used 2.8 vCPU-hours and 45 s of an H100."]}}